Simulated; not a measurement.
{"formula": "BaMg2FeH8", "space_group": "P-3m1", "property": "lattice thermal conductivity", "of": {"temperature_K": 600}, "method": {"name": "the phonons' Boltzmann equation with three-phonon, four-phonon and isotope scattering, and wave-like tunnelling between branches, on forces from r²SCAN", "program": "The DFT code, phono3py 4.13 and FourPhonon 1.3, with our own scripts for the force constants", "known_error": "In our tests near 300 K, some in PBEsol, crystals that were too anharmonic for this method or had imaginary modes came out at 0.3 to 4 times the measured value."}, "notes": ["The crystal is taken as perfectly ordered, and any mixing of its elements on one kind of site, as in a solid solution, would usually lower the conductivity, and greatly if their masses differ widely.", "Wavevectors q are in the reciprocal axes of the conventional cell.", "The remaining notes are on the crystal's structure and ground state.", "The gap in r²SCAN is typically 20 to 30% too narrow, by our tests."], "caution": "Some of these results are doubtful; see the notes after them.", "values": {"conductivity_W_per_m_K": null}, "structure": {"cell": {"a": 4.533, "c": 6.911}, "sites": [["Ba", "1a", 0, 0, 0], ["Mg", "2d", "1/3", "2/3", 0.389], ["Fe", "1b", 0, 0, 0.5], ["H", "2d", "1/3", "2/3", 0.1125], ["H", "6i", 0.1598, 0.8402, 0.6353]], "relaxed_in": "r²SCAN", "starting_structure": "a calculated one from the Materials Project"}, "ground_state": {"method": "r²SCAN", "program": "dft", "energy_above_hull_meV_per_atom": 0, "magnetic_order": "none"}, "notes_on_the_results": {"notes": ["The conductivity isn't settled, since the calculation gives its phonons a mean width of 13.3% of their frequencies, which is too wide for the method, whose limit is 8%. That width may be the method's error, since the crystal has stiff bonds, with phonons up to 1885 cm⁻¹, and where such bonds swing, as in a molecular ion, this method can overstate four-phonon scattering. Without four-phonon scattering, whose calculated rates are unsure once they are so high, the mean width would be 4.9%. The fitted force constants give no imaginary phonon.", "The solution itself came to 2.69 W/(m K), as a mean over directions. That and the figures below may be far off, and count as no values. In our tests, crystals that were too anharmonic mostly came out at 0.4 to 0.9 times their measured conductivities, but CuI at 4 times. The force constants were fitted to the forces in 90 randomly displaced supercells, with Born charges found by perturbation theory with r²SCAN.", "By direction, the solution came to 2.97 W/(m K) in the plane of a and b, and 2.14 along c.", "The heat capacity is 2.96 MJ/(m³ K). In displacements as large as classical thermal motion's, the cubic forces are 28% of the harmonic ones. The strongest bonds set that figure, which says little of a loosely held atom. Over all the modes, most of which carry little heat, the phonons' widths are on average 13.3% of their frequencies, and would be 4.9% without four-phonon scattering. Four-phonon collisions make 14% of the scattering of those that carry the heat.", "Half of the heat is carried by phonons below 69 cm⁻¹, and nine tenths below 231, in a spectrum that reaches 1885 and whose widest gap runs from 1174 to 1707. Half is carried by free paths of over 10 nm, in modes that hold 1.0% of the heat capacity. Half is carried by phonons that are faster than 3.0 km/s, and half by those that live longer than 4.4 ps. These medians follow whichever modes still carry the heat, so more scattering can raise them.", "By frequency, in steps of 50 cm⁻¹ from zero, the shares of the heat are 34, 33, 12, 9, 4, 4 and 1%, with 4% above 350. By branch, counted from the lowest at each wavevector, the first 6 carry 24, 21, 21, 6, 8 and 7%, and the other 30 together 13%.", "These are the 8 modes with the largest shares of the heat on this mesh of 847 wavevectors, each with its number of equivalent wavevectors, its frequency, speed and lifetime, and their joint share: branch 1 at q = (1/11, 0, 0), ×6, 25 cm⁻¹, 3.2 km/s, 30 ps, 6.4%; branch 3 at q = (0, 0, 1/7), ×2, 38 cm⁻¹, 5.4 km/s, 26 ps, 4.9%; branch 2 at q = (1/11, 0, 0), ×6, 28 cm⁻¹, 3.5 km/s, 13 ps, 3.1%; branch 2 at q = (0, 0, 1/7), ×2, 23 cm⁻¹, 3.2 km/s, 38 ps, 2.6%; branch 1 at q = (0, 0, 1/7), ×2, 23 cm⁻¹, 3.2 km/s, 38 ps, 2.6%; branch 3 at q = (0, 1/11, 1/7), ×6, 57 cm⁻¹, 4.7 km/s, 5.8 ps, 2.2%; branch 2 at q = (1/11, 0, 1/7), ×6, 38 cm⁻¹, 3.4 km/s, 11 ps, 2.2%; branch 3 at q = (1/11, 0, 0), ×6, 45 cm⁻¹, 5.2 km/s, 3.7 ps, 2.1%. The modes nearest Γ also stand for the longer waves that the mesh misses, so their shares, and those of the lowest frequencies, depend on the mesh.", "It would be 23% higher without four-phonon scattering, 1% higher with one isotope of each element, and 1% lower by relaxation times, which treat every collision as resisting the flow. Tunnelling between modes gives 19% of it, or 0.51 W/(m K), which is left out of the shares of the heat above. Our own correction for the longest sound waves, which phono3py's mesh samples poorly, gives 11% of the conductivity. In grains of 100 nm, whose walls scatter every phonon, it is 2.25 W/(m K), or 84% as much. That includes 0.51 W/(m K) of tunnelling, which was calculated again with the walls' scattering added to the modes' widths. Of the heat in those grains, tunnelling aside, half is carried below 79 cm⁻¹ and nine tenths below 254, and the lowest three branches carry 60%. With tunnelling, the conductivity within such a grain is 2.62 W/(m K) along a, 2.62 along b and 1.51 along c. Tunnelling isn't calculated again for the mean values without four-phonon scattering and with one isotope of each element, but is held at 0.51 W/(m K).", "By the fitted force constants, the lowest optical mode at Γ is 103 cm⁻¹, moving the atoms mostly perpendicular to c, with 45% of its kinetic energy on Ba, 30% on Fe and 23% on Mg; and the lowest mode of the waves that double the cell, at A, is 65 cm⁻¹, moving the atoms mostly perpendicular to c, with 99% of its kinetic energy on Ba. A mode can be low because its atoms are heavy, so these shares needn't show which atom is held most loosely.", "At 600 K its phonons are strongly damped. Heat then also shifts their frequencies, which is left out, and can change the value by a third or more. The widths and the four-phonon share may be too high, and the conductivity too low, since the crystal has stiff bonds, with phonons up to 1885 cm⁻¹, and where such bonds swing, as in a molecular ion, this method can overstate four-phonon scattering. Hydrogen's zero-point motion is large, and its effect on the force constants is left out. In our test, r²SCAN gave LiH 1.5 times its measured conductivity, and NaH 3 times a pressed pellet's.", "A separate calculation of its harmonic spectrum, by frozen waves, found no imaginary mode at its own wavevectors."]}, "run_times": {"this_property": ["Drawing of randomly displaced supercells: 1 s on 4 vCPUs (Intel Xeon).", "r²SCAN single point, 78 runs: from 5 s (60 atoms, 8 k-points) to 24 s (60 atoms, 40 k-points) on 16 vCPUs (AMD EPYC), summing to 11 min.", "r²SCAN single point, 16 runs (36 atoms): from 12 s (16 k-points) to 16 s (18 k-points) on 4 vCPUs (AMD EPYC), summing to 3.6 min.", "r²SCAN DFPT permittivity and Born charges with their ground state (12 atoms, 144 k-points, further k-points of its own for the field's response): 9 s on 16 vCPUs (AMD EPYC).", "phono3py and FourPhonon, phonon Boltzmann transport with three-phonon scattering and randomly sampled four-phonon processes, after a fit of force constants to given forces (12 atoms, 847 three-phonon q-points): 4.3 min on 16 vCPUs (Intel Xeon).", "Together these used 4.4 vCPU-hours."]}}